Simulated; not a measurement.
{"formula": "Rh4GaGe3", "space_group": "R3", "property": "electric field gradients and quadrupole couplings", "method": {"name": "r²SCAN", "program": "dft", "known_error": "In our tests on 74 crystals, 83 quadrupole couplings of various elements lay typically 10% from the measured ones, and within 25% four times in five, though small ones can be far off."}, "notes": ["The gradients are for atoms at rest. Vzz is the tensor's principal value of largest size. A coupling is the size of eQVzz/h, for the isotope's tabulated quadrupole moment Q (Stone, IAEA, INDC(NDS)-0833, 2021). A site's number counts its element's sites in the structure's order."], "caution": "Some of these results are doubtful; see the notes after them.", "structure": {"cell": {"a": 6.835, "c": 8.482}, "sites": [["Rh", "3a", 0, 0, 0], ["Rh", "9b", 0.0079, 0.7519, 0.4842], ["Ga", "3a", 0, 0, 0.7034], ["Ge", "9b", 0.1025, 0.3868, 0.9183]], "relaxed_in": "r²SCAN", "starting_structure": "a calculated one from the Materials Project"}, "values": {"sites": {"Rh1": {"Vzz_1e21_V_per_m2": 3.53, "asymmetry": 0.0}, "Rh2": {"Vzz_1e21_V_per_m2": 4.97, "asymmetry": 0.56}, "Ga": {"Vzz_1e21_V_per_m2": -6.32, "asymmetry": 0.0, "Vzz_axis": "along c (towards a neighbouring Rh)", "isotope": "69Ga", "quadrupole_coupling_size_MHz": 26.1, "highest_NQR_line_MHz": 13.1}, "Ge": {"Vzz_1e21_V_per_m2": -8.89, "asymmetry": 0.2, "isotope": "73Ge", "quadrupole_coupling_size_MHz": 42.1, "highest_NQR_line_MHz": 7.0}}}, "ground_state": {"method": "r²SCAN", "program": "dft", "energy_above_hull_meV_per_atom": 57, "magnetic_order": "none"}, "notes_on_the_results": {"notes": ["By Löwdin's projections, Ga's p orbital along the axis of Vzz holds 0.79 electrons, and the two across it 0.69 each on average. These counts move charge from anions to cations, so they compare only between sites with like neighbours, and to about 0.03 electron. In our tests an imbalance of under 0.2 electron followed the gradient poorly.", "At Rh1, Rh2 and Ge, a coarser mesh of k-points may change the gradient by up to a quarter, or by 0.04 × 10²¹ V/m² where it is small."]}, "run_times": {"this_property": ["r²SCAN single point with electric field gradients, 2 runs (8 atoms): 29 s (2,000 k-points) and 50 s (3,456 k-points) on 16 vCPUs (AMD EPYC).", "r²SCAN single point (8 atoms, 864 k-points): 59 s on 4 vCPUs (AMD EPYC).", "Together these used 25 vCPU-minutes."]}}